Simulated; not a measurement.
{"formula": "Cs5BrCl4", "space_group": "I4/m", "property": "electric field gradients and quadrupole couplings", "method": {"name": "r²SCAN+rVV10", "program": "dft", "known_error": "In our tests on 74 crystals, 83 quadrupole couplings of various elements lay typically 10% from the measured ones, and within 25% four times in five, though small ones can be far off."}, "notes": ["The gradients are for atoms at rest. Vzz is the tensor's principal value of largest size. A coupling is the size of eQVzz/h, for the isotope's tabulated quadrupole moment Q (Stone, IAEA, INDC(NDS)-0833, 2021). A site's number counts its element's sites in the structure's order.", "The remaining notes are on the crystal's structure and ground state.", "The gap of a halide in r²SCAN+rVV10 is typically 25 to 35% too narrow, by our tests."], "values": {"sites": {"Cs1": {"Vzz_1e21_V_per_m2": -2.15, "asymmetry": 0.0, "isotope": "133Cs", "quadrupole_coupling_size_MHz": 0.178, "highest_NQR_line_MHz": 0.038}, "Cs2": {"Vzz_1e21_V_per_m2": 0.69, "asymmetry": 0.57, "isotope": "133Cs", "quadrupole_coupling_size_MHz": 0.057, "highest_NQR_line_MHz": 0.012}, "Br": {"Vzz_1e21_V_per_m2": -0.88, "asymmetry": 0.0, "isotope": "79Br", "quadrupole_coupling_size_MHz": 6.55, "highest_NQR_line_MHz": 3.28}, "Cl": {"Vzz_1e21_V_per_m2": -0.23, "asymmetry": 0.12, "Vzz_axis": "at right angles to c", "isotope": "35Cl", "quadrupole_coupling_size_MHz": 0.448, "highest_NQR_line_MHz": 0.225}}}, "structure": {"cell": {"a": 11.039, "c": 6.992}, "sites": [["Cs", "2a", 0, 0, 0], ["Cs", "8h", 0.1924, 0.3969, 0], ["Br", "2b", 0, 0, 0.5], ["Cl", "8h", 0.1033, 0.7, 0]], "relaxed_in": "r²SCAN+rVV10", "starting_structure": "a calculated one from the Alexandria database"}, "ground_state": {"method": "r²SCAN+rVV10", "program": "dft", "energy_above_hull_meV_per_atom": 42, "magnetic_order": "none"}, "notes_on_the_results": {"notes": ["Among the atoms of Cl, Vzz lies along 2 different directions.", "By Löwdin's projections, Cl's p orbital along the axis of Vzz holds 1.83 electrons, and the two across it 1.83 each on average. These counts move charge from anions to cations, so they compare only between sites with like neighbours, and to about 0.03 electron. In our tests an imbalance of under 0.2 electron followed the gradient poorly."]}, "run_times": {"this_property": ["r²SCAN+rVV10 single point with electric field gradients (10 atoms, 96 k-points): 23 s on 4 vCPUs (Intel Xeon).", "r²SCAN+rVV10 single point (10 atoms, 96 k-points): 31 s on 4 vCPUs (Intel Xeon).", "Together these used 3.6 vCPU-minutes."]}}